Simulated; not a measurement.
{"formula": "Ti6NbMo2", "space_group": "P-3m1", "property": "electric field gradients and quadrupole couplings", "method": {"name": "r²SCAN", "program": "dft", "known_error": "In our tests on 74 crystals, none a known magnet or with a U, 83 quadrupole couplings lay typically 10% from the measured ones, but small ones can be far off, and in four salts with nearly degenerate d orbitals Fe's Mössbauer splittings were mostly 1.6 to 3 times too large."}, "notes": ["The gradients are for atoms at rest. Vzz is the tensor's principal value of largest size. A coupling is the size of eQVzz/h, for the isotope's tabulated quadrupole moment Q (Stone, IAEA, INDC(NDS)-0833, 2021). A site's number counts its element's sites in the structure's order.", "The gradients are those of the magnetic state, whose order, uneven filling of the orbitals or slight distortion can give a site a gradient or an asymmetry that the structure's symmetry forbids. Where it makes a site's atoms differ, the largest is given. An NQR line leaves out the hyperfine field of that order, which would split it."], "caution": "Some of these results are doubtful; see the notes after them.", "structure": {"cell": {"a": 4.737, "c": 7.746}, "sites": [["Ti", "2c", 0, 0, 0.331], ["Ti", "2d", "1/3", "2/3", 0.1295], ["Ti", "2d", "1/3", "2/3", 0.766], ["Nb", "1a", 0, 0, 0], ["Mo", "2d", "1/3", "2/3", 0.4456]], "relaxed_in": "r²SCAN", "starting_structure": "a calculated one from the Alexandria database"}, "values": {"sites": {"Ti1": {"Vzz_1e21_V_per_m2": 4.38, "asymmetry": 0.0, "isotope": "49Ti", "quadrupole_coupling_size_MHz": 26.2, "highest_NQR_line_MHz": 5.61}, "Ti2": {"Vzz_1e21_V_per_m2": 2.57, "asymmetry": 0.0, "isotope": "49Ti", "quadrupole_coupling_size_MHz": 15.4, "highest_NQR_line_MHz": 3.29}, "Ti3": {"Vzz_1e21_V_per_m2": 2.91, "asymmetry": 0.0, "isotope": "49Ti", "quadrupole_coupling_size_MHz": 17.4, "highest_NQR_line_MHz": 3.73}, "Nb": {"Vzz_1e21_V_per_m2": 15.4, "asymmetry": 0.0, "Vzz_axis": "along c (towards a neighbouring Ti)", "isotope": "93Nb", "quadrupole_coupling_size_MHz": 119, "highest_NQR_line_MHz": 19.8}, "Mo": {"Vzz_1e21_V_per_m2": 18.7, "asymmetry": 0.0, "isotope": "95Mo", "quadrupole_coupling_size_MHz": 9.95, "highest_NQR_line_MHz": 2.99}}}, "ground_state": {"method": "r²SCAN", "program": "dft", "energy_above_hull_meV_per_atom": 69, "magnetic_order": "ferrimagnetic"}, "notes_on_the_results": {"notes": ["By Löwdin's projections, Nb's d orbitals hold 4.71 electrons, and dxy + dx²−y² − (dxz + dyz)/2 − dz² is −0.25, with z along the axis of Vzz. These counts move charge from anions to cations, so they compare only between sites with like neighbours, and to about 0.03 electron. A positive imbalance makes Vzz more positive, but uneven p orbitals, which aren't counted, often outweigh it.", "At Ti1, Ti2, Ti3 and Mo, a coarser mesh of k-points may change the gradient by up to a quarter, or by 0.04 × 10²¹ V/m² where it is small.", "The remaining notes are on the crystal's structure and ground state.", "DFT often gives a metal weak moments that the real one lacks, so this one's may not be real."]}, "run_times": {"this_property": ["r²SCAN single point with electric field gradients, 2 runs (9 atoms, spin-polarised): 39 s (1,728 k-points) and 62 s (3,179 k-points) on 16 vCPUs (AMD EPYC).", "r²SCAN single point (9 atoms, 756 k-points, spin-polarised): 21 s on 16 vCPUs (AMD EPYC).", "Together these used 33 vCPU-minutes."]}}